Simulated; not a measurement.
{"formula": "Pd4PtCu7", "space_group": "P-3m1", "property": "electric field gradients and quadrupole couplings", "method": {"name": "r²SCAN", "program": "our DFT code", "known_error": "In our tests on 74 crystals, 83 quadrupole couplings of various elements lay typically 10% from the measured ones, and within 25% four times in five, though small ones can be far off."}, "notes": ["The gradients are for atoms at rest. Vzz is the tensor's principal value of largest size. A coupling is the size of eQVzz/h, for the isotope's tabulated quadrupole moment Q (Stone, IAEA, INDC(NDS)-0833, 2021). A site's number counts its element's sites in the structure's order. The gradients are calculated with harder PAW data than usual, which can change the gradients at elements other than Pt by about a tenth.", "Spin–orbit coupling is left out, which can move the gradients at and beside Pt. In our tests it moved some heavy elements' by next to nothing, and Bi's in Bi₂Se₃ by over half."], "caution": "Some of these results are doubtful; see the notes after them.", "structure": {"cell": {"a": 2.689, "c": 25.167}, "sites": [["Pd", "2d", "1/3", "2/3", 0.1696], ["Pd", "2d", "1/3", "2/3", 0.4157], ["Pt", "1a", 0, 0, 0], ["Cu", "1b", 0, 0, 0.5], ["Cu", "2c", 0, 0, 0.254], ["Cu", "2d", "1/3", "2/3", 0.6687], ["Cu", "2d", "1/3", "2/3", 0.9146]], "relaxed_in": "r²SCAN", "starting_structure": "a calculated one from the Alexandria database"}, "values": {"sites": {"Pd1": {"Vzz_1e21_V_per_m2": 1.59, "asymmetry": 0.0, "isotope": "105Pd", "quadrupole_coupling_size_MHz": 25.4, "highest_NQR_line_MHz": 7.61}, "Pd2": {"Vzz_1e21_V_per_m2": 1.79, "asymmetry": 0.0, "isotope": "105Pd", "quadrupole_coupling_size_MHz": 28.6, "highest_NQR_line_MHz": 8.57}, "Cu1": {"Vzz_1e21_V_per_m2": -1.8, "asymmetry": 0.0, "isotope": "63Cu", "quadrupole_coupling_size_MHz": 9.57, "highest_NQR_line_MHz": 4.79}, "Cu2": {"Vzz_1e21_V_per_m2": -1.38, "asymmetry": 0.0, "isotope": "63Cu", "quadrupole_coupling_size_MHz": 7.32, "highest_NQR_line_MHz": 3.66}, "Cu3": {"Vzz_1e21_V_per_m2": -1.41, "asymmetry": 0.0, "isotope": "63Cu", "quadrupole_coupling_size_MHz": 7.48, "highest_NQR_line_MHz": 3.74}, "Cu4": {"Vzz_1e21_V_per_m2": -2.06, "asymmetry": 0.0, "isotope": "63Cu", "quadrupole_coupling_size_MHz": 10.9, "highest_NQR_line_MHz": 5.47}}}, "ground_state": {"method": "r²SCAN", "program": "our DFT code", "energy_above_hull_meV_per_atom": 56, "magnetic_order": "none"}, "notes_on_the_results": {"notes": ["At Pt, a coarser mesh of k-points changes the gradient by 22%.", "By Löwdin's projections, Pt's d orbitals hold 9.06 electrons, and dxy + dx²−y² − (dxz + dyz)/2 − dz² is −0.27, with z along the axis of Vzz. These counts move charge from anions to cations, so they compare only between sites with like neighbours, and to about 0.03 electron. A positive imbalance makes Vzz more positive, but uneven p orbitals, which aren't counted, often outweigh it.", "The gradient at Pd1, Pd2 and Pt is what is left of large parts that cancel. In our repeats of gradients over 0.3 × 10²¹ V/m² that passed our other checks, our DFT code's and VASP's sizes differed by over a quarter at 3 of 36 sites of Pd and 12 of 55 of Pt.", "At Pd1, Pd2, Cu1, Cu2, Cu3 and Cu4, a coarser mesh of k-points may change the gradient by up to a quarter, or by 0.04 × 10²¹ V/m² where it is small."]}, "run_times": {"this_property": ["Our DFT code, r²SCAN single point with electric field gradients (12 atoms, 1,152 k-points, 800 eV cutoff): 56 s on 16 vCPUs (Intel Xeon).", "Our DFT code, r²SCAN single point with electric field gradients (12 atoms, 648 k-points, 800 eV cutoff): 3.1 min on 4 vCPUs (Intel Xeon).", "Our DFT code, r²SCAN single point (12 atoms, 648 k-points): 98 s on 4 vCPUs (Intel Xeon).", "Together these used 34 vCPU-minutes."]}}